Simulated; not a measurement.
{"formula": "Ba2HfTiO6", "space_group": "P4mm", "property": "point defect", "of": {"defect": "Nb on Ti's site"}, "method": {"name": "HSE06 supercell at one k-point, with the atoms held where r²SCAN left them after a search in PBEsol, and corrected for its size", "program": "VASP 6.6.1, with our DFT code for the band gap and the permittivities, and pydefect 0.10.1 for the correction"}, "notes": ["Charges from +1 to −1 were calculated, in a supercell of 80 atoms whose images lie 11.5 Å apart. There, at one mean-value k-point, away from Γ, VASP relaxed ten defect structures with PBEsol, and then, with r²SCAN, the best at each charge that the defect held. A relaxation stops, often at its first step in the second functional, once it is predicted to gain under 4 meV more in the first or 8 meV in the second, and that gain is counted. One that runs out of steps may have up to 50 meV left. The size correction (after Kumagai and Oba) uses a static permittivity of 24 to 56 by axis.", "Only the nearest neighbours are listed, so longer bonds may be left out.", "In such a compound of Ti, HSE06's gap may be too wide as well as too narrow, and the levels' depths err with it.", "The remaining notes are on the crystal's structure and ground state.", "The gap in r²SCAN is typically 20 to 30% too narrow, by our tests."], "caution": "Some of these results are doubtful; see the notes after them.", "values": {"host_band_gap_eV": 4.05, "stable_charges": [1, 0], "further_charges_may_be_stable": true, "transition_levels": [{"charges": "+1/0", "above_valence_band_eV": 3.52, "below_conduction_band_eV": 0.54}]}, "structure": {"cell": {"a": 5.75, "c": 4.173}, "sites": [["Ba", "2c", 0.5, 0, 0], ["Hf", "1a", 0, 0, 0.4912], ["Ti", "1b", 0.5, 0.5, 0.529], ["O", "1a", 0, 0, 0.9874], ["O", "1b", 0.5, 0.5, 0.9613], ["O", "4d", 0.257, 0.257, 0.4826]], "relaxed_in": "r²SCAN", "starting_structure": "a calculated one, made by putting other elements into a structure from the Materials Project or the Crystallography Open Database and relaxing it with the learned potential PET-OMat"}, "ground_state": {"method": "r²SCAN", "program": "our DFT code", "energy_above_hull_meV_per_atom": 2, "magnetic_order": "none"}, "notes_on_the_results": {"notes": ["VASP then ran HSE06 on two of the defect's structures and on the perfect cell, with the atoms held. Those are the states that were stable in r²SCAN or might become so, with any other spin that lay lowest in PBEsol but that neither of the two could hold, and the hybrid hasn't tested any other charge. The valence-band top is the perfect cell's highest level, moved by r²SCAN's step from its k-point to the true top, and the gap of 4.1 eV is HSE06's by our DFT code. These values leave out spin–orbit coupling, which hardly changes the ground state's gap.", "As the Fermi level rises through the gap, the defect's charge goes from +1 to 0. (+1/0) lies 3.52 eV above the valence-band top and 0.54 eV below the conduction-band bottom. No negative state was found to be stable in the gap (but no starting structure put a second electron into the first one's distortion).", "Counting from the valence-band top, the study from r²SCAN's energies, in the same gap, has (+1/0) at 3.54 eV. That study's energy at a charge of 0 isn't plain r²SCAN's, whose self-interaction tends to spread a carrier. The trapped electron's energy is taken from its orbital, as calculated in the same structure without that carrier.", "At a charge of +1, it has 6 O at 1.90 to 2.24 Å, where Ti had 6 O at 1.80 to 2.37 Å. At a charge of 0, with one unpaired electron and 83% of the atoms' spin on one Ti, it has 6 O at 1.97 to 2.04 Å, where Ti had 5 O at 1.80 to 1.99 Å.", "At a charge of 0, HSE06 leaves a force of 0.9 eV/Å, net of any in the perfect cell, on an atom, so that state might gain up to some tenths of an eV by relaxing. With self-interaction taken out, the study in r²SCAN traps an electron 0.52 eV from the conduction-band bottom, at a charge of 0. Methods can differ by half an eV or more on such a carrier, even on one structure.", "Where Nb has a partly filled d or f shell, its levels are less sure, since its structures and spins come from semilocal functionals, and a hybrid too can misplace such a shell. At a charge of −1 the extra electrons spread widely from each of the search's usual starting structures that settled in PBEsol, whose conduction band lies too low. So four distorted starting structures were relaxed again at a k-point where that band lies 0.32 eV higher. None gave a settled structure with those electrons localised in the gap. A DX centre isn't ruled out."], "on_the_method": {"known_error": "Twenty donors' levels were 0.13 eV from measured ones on average, but the eight deeper than 0.1 eV were 0.3 off and the worst 1.2."}}, "run_times": {"this_property": ["Our DFT code, r²SCAN single point (10 atoms, 72 k-points): 6 s on 4 vCPUs (AMD EPYC 9R45).", "Our DFT code, HSE06 single point with band energies (10 atoms, 64 k-points, bands at 1 k-point): 40 s on 16 vCPUs (AMD EPYC).", "Our DFT code, r²SCAN single point with band energies (10 atoms, 175 k-points, bands at 4 k-points): 6 s on 4 vCPUs (AMD EPYC 9R45).", "Our DFT code, r²SCAN DFPT Γ-point phonons, permittivity and Born charges with their ground state (10 atoms, 175 k-points, further k-points of its own for the field's response): 68 s on 4 vCPUs (AMD EPYC 9R45).", "pydefect, finite-size charge corrections, 17 runs: 2 to 4 s each on 4 vCPUs (AMD EPYC), summing to 38 s.", "Its runs, timed or not, include those on the perfect crystal, and the semilocal search for the defect's structures."]}}